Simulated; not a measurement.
{"formula": "NdAlO3", "space_group": "R-3c", "property": "cell", "units": {"volume": "Å³ per atom", "a": "Å", "c": "Å"}, "notes": ["A calculated cell leaves out zero-point and thermal expansion, unless its method names them.", "The starting structure is a calculated one from the Materials Project, with 10 atoms in the primitive cell.", "Our PAW files hold the 4f electrons of Nd in the core, as those of a trivalent ion, so its 4f moments and levels are left out unless a method treats that shell by name.", "A method without structure_from relaxed the crystal itself. Its time sums all of its runs on this crystal, with any search of magnetic orders. A method with structure_from starts from that ground state, whose runs its time leaves out, and so does one with relaxed_again_from, which then relaxes the crystal by its own method. Runs on elements and free atoms, which many crystals share, are mostly left out too. Machines differ, so like runs' times can differ severalfold. K-points are counted before symmetry."], "calculated": {"the local density approximation": [{"method": "LDA", "program": "dft", "values": {"volume": 10.24, "a": 5.277, "c": 12.741}, "vCPU_hours": 0.013, "longest_run": "LDA relaxation (10 atoms, 108 k-points, 6 steps): 5 s on 4 vCPUs (AMD EPYC)"}], "GGAs": [{"method": "BLYP", "program": "dft", "values": {"volume": 11.2, "a": 5.435, "c": 13.136}, "vCPU_hours": 0.017, "longest_run": "BLYP relaxation (10 atoms, 108 k-points, 7 steps): 6 s on 4 vCPUs (AMD EPYC)"}, {"method": "PBE", "program": "dft", "values": {"volume": 10.89, "a": 5.385, "c": 13.011}, "vCPU_hours": 0.013, "longest_run": "PBE relaxation (10 atoms, 108 k-points, 6 steps): 5 s on 4 vCPUs (AMD EPYC)"}, {"method": "PBEsol", "program": "dft", "values": {"volume": 10.54, "a": 5.328, "c": 12.863}, "vCPU_hours": 0.013, "longest_run": "PBEsol relaxation (10 atoms, 108 k-points, 6 steps): 5 s on 4 vCPUs (AMD EPYC)"}, {"method": "revPBE", "program": "dft", "values": {"volume": 11.09, "a": 5.417, "c": 13.095}, "vCPU_hours": 0.016, "longest_run": "revPBE relaxation (10 atoms, 108 k-points, 7 steps): 6 s on 4 vCPUs (AMD EPYC)"}, {"method": "RPBE", "program": "dft", "values": {"volume": 11.17, "a": 5.429, "c": 13.126}, "vCPU_hours": 0.017, "longest_run": "RPBE relaxation (10 atoms, 108 k-points, 7 steps): 6 s on 4 vCPUs (AMD EPYC)"}], "GGAs with dispersion forces": [{"method": "PBE+D3", "program": "dft", "values": {"volume": 10.66, "a": 5.347, "c": 12.919}, "vCPU_hours": 0.014, "longest_run": "PBE+D3 relaxation (10 atoms, 108 k-points, 5 steps): 4 s on 4 vCPUs (AMD EPYC)"}, {"method": "revPBE+D3", "program": "dft", "values": {"volume": 10.65, "a": 5.346, "c": 12.914}, "vCPU_hours": 0.017, "longest_run": "revPBE+D3 relaxation (10 atoms, 108 k-points, 5 steps): 4 s on 4 vCPUs (AMD EPYC)"}], "meta-GGAs": [{"method": "r²SCAN", "program": "dft", "values": {"volume": 10.61, "a": 5.335, "c": 12.915}, "vCPU_hours": 0.027, "longest_run": "r²SCAN relaxation (10 atoms, 108 k-points, 6 steps): 8 s on 4 vCPUs (AMD EPYC)"}, {"method": "r²SCAN+D3", "program": "dft", "values": {"volume": 10.51, "a": 5.318, "c": 12.874}, "vCPU_hours": 0.024, "longest_run": "r²SCAN+D3 relaxation (10 atoms, 108 k-points, 6 steps): 8 s on 4 vCPUs (AMD EPYC)"}, {"method": "r²SCAN+D4", "program": "dft", "values": {"volume": 10.54, "a": 5.323, "c": 12.885}, "vCPU_hours": 0.027, "longest_run": "r²SCAN+D4 relaxation (10 atoms, 108 k-points, 6 steps): 8 s on 4 vCPUs (AMD EPYC)"}, {"method": "r²SCAN+rVV10", "program": "dft", "values": {"volume": 10.53, "a": 5.321, "c": 12.881}, "vCPU_hours": 0.04, "longest_run": "r²SCAN+rVV10 relaxation (10 atoms, 108 k-points, 6 steps): 14 s on 4 vCPUs (AMD EPYC)"}], "hybrid functionals": [{"method": "B3LYP", "program": "dft", "values": {"volume": 10.85, "a": 5.377, "c": 13.004}, "vCPU_hours": 0.17, "longest_run": "B3LYP relaxation (10 atoms, 3×3×3 k-mesh, 6 steps): 21 s on 16 vCPUs (AMD EPYC)"}, {"method": "HSE06", "program": "dft", "values": {"volume": 10.56, "a": 5.328, "c": 12.883}, "vCPU_hours": 0.38, "longest_run": "HSE06 relaxation (10 atoms, 3×3×3 k-mesh, 5 steps): 61 s on 16 vCPUs (AMD EPYC)"}, {"method": "HSE06+D3", "program": "dft", "values": {"volume": 10.28, "a": 5.281, "c": 12.77}, "vCPU_hours": 0.23, "longest_run": "HSE06+D3 relaxation (10 atoms, 3×3×3 k-mesh, 6 steps): 20 s on 16 vCPUs (AMD EPYC)"}, {"method": "HSEsol", "program": "dft", "values": {"volume": 10.33, "a": 5.291, "c": 12.788}, "vCPU_hours": 0.43, "longest_run": "HSEsol relaxation (10 atoms, 3×3×3 k-mesh, 6 steps): 70 s on 16 vCPUs (AMD EPYC)"}, {"method": "PBE0", "program": "dft", "values": {"volume": 10.56, "a": 5.328, "c": 12.886}, "vCPU_hours": 0.25, "longest_run": "PBE0 relaxation (10 atoms, 3×3×3 k-mesh, 6 steps): 32 s on 16 vCPUs (AMD EPYC)"}, {"method": "r²SCAN0", "program": "dft", "values": {"volume": 10.43, "a": 5.303, "c": 12.843}, "vCPU_hours": 0.22, "longest_run": "r²SCAN0 relaxation (10 atoms, 3×3×3 k-mesh, 6 steps): 31 s on 16 vCPUs (AMD EPYC)"}, {"method": "r²SCANh", "program": "dft", "values": {"volume": 10.54, "a": 5.323, "c": 12.884}, "vCPU_hours": 0.16, "longest_run": "r²SCANh relaxation (10 atoms, 3×3×3 k-mesh, 5 steps): 21 s on 16 vCPUs (AMD EPYC)"}]}}